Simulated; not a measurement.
{"formula": "Na2YbWO4(PO4)", "space_group": "Ibca", "property": "effective masses", "method": {"name": "r²SCAN without spin–orbit coupling or phonons, as the bare bands' conductivity masses, averaged over each edge's carriers at 300 K", "program": "The DFT code and BoltzTraP2 26.3.1"}, "notes": ["A carrier's mass is the harmonic mean over directions.", "The distance to the next band is the least at one k-point, among the states within 0.1 eV of the edge.", "A density-of-states mass is that of one band with both spins which would hold as many carriers.", "Spin–orbit coupling on its heavy atoms can change the masses markedly.", "The moments are held in their order, which a real crystal may have lost at 300 K. Another order, even of nearly the same energy, can halve or double a heavy mass.", "Values are capped at 50 mₑ. A heavier mass is only rough, and the interpolation's noise can make it far too light.", "Coordinates of k are in the reciprocal axes of the conventional cell.", "The remaining notes are on the crystal's structure and ground state.", "r²SCAN binds trivalent Yb too weakly, by about 0.6 eV for each Yb atom beyond its usual error, and divalent YbCl₂ by 0.4, in our tests against measurement. It also puts Yb's filled 4f levels too high, which narrows the gap of a compound of divalent Yb or closes it.", "Beside the open 4f shell of trivalent Ce, Eu or Yb, the gap in r²SCAN usually opens at the 4f levels, and was 4 to 8 times too narrow in our tests on five oxides.", "With spin–orbit coupling a gap in r²SCAN is usually too narrow, so it needn't be nearer the real one than the gap without.", "r²SCAN can choose the wrong magnetic order, or give one to a crystal that really has none."], "caution": "Some of these results are doubtful; see the notes after them.", "values": {"electron_mass_mₑ": "over 50", "electron_masses_by_direction_mₑ": {"along a": "over 50", "along b": "over 50", "along c": "over 50"}, "electron_density_of_states_mass_mₑ": 27, "effective_density_of_conduction_states_at_300_K_per_cm3": 3.5e+21, "conduction_bottom_at": "near k = (0.35, 0.33, 0.17)", "distance_to_the_next_conduction_band_of_its_spin_eV": 0.0, "distance_to_the_conduction_bottom_of_the_other_spin_eV": 3.89, "hole_mass_mₑ": 37, "hole_masses_by_direction_mₑ": {"along a": 20, "along b": 32, "along c": "over 50"}, "hole_density_of_states_mass_mₑ": 14, "effective_density_of_valence_states_at_300_K_per_cm3": 1.3e+21, "valence_top_at": "zone-boundary point k = (0, 0, 1)", "distance_to_the_next_valence_band_of_its_spin_eV": 0.0, "distance_to_the_valence_top_of_the_other_spin_eV": 0.35}, "structure": {"cell": {"a": 6.808, "b": 12.021, "c": 17.95}, "sites": [["Na", "16f", 0.0063, 0.0562, 0.1541], ["Yb", "8d", 0.25, 0.3221, 0], ["W", "8e", 0, 0.25, 0.3232], ["P", "8d", 0.25, 0.0689, 0], ["O", "16f", 0.0445, 0.1298, 0.769], ["O", "16f", 0.0737, 0.1488, 0.0075], ["O", "16f", 0.2122, 0.2246, 0.3799], ["O", "16f", 0.2382, 0.0074, 0.5683]], "relaxed_in": "r²SCAN", "starting_structure": "a calculated one from the Materials Project"}, "ground_state": {"method": "r²SCAN", "program": "dft", "energy_above_hull_meV_per_atom": 17, "magnetic_order": "ferromagnetic", "kind_of_order_is_decided_in_this_method": false}, "notes_on_the_results": {"notes": ["The conduction band comes within 0.02 eV of its bottom at the zone-boundary point k = (0, 0, 1) too.", "Electrons, whose edge lies at a point near k = (0.35, 0.33, 0.17): 81 mₑ along a, 450 along b and over 9300 along c, with a harmonic mean of 200. Their band comes within 0.02 eV of that edge at the zone-boundary point k = (0, 0, 1), where the gap counts as direct. Their density-of-states mass, that of one band with both spins which would hold as many carriers as all their valleys do, is 26.8 mₑ. Two bands of one spin meet at the edge, to within 5 meV. The other spin's edge lies about 3.89 eV higher.", "Holes, whose edge lies at the zone-boundary point k = (0, 0, 1): 20.4 mₑ along a, 32.1 along b and 630 along c, with a harmonic mean of 36.7. Their density-of-states mass, that of one band with both spins which would hold as many carriers as all their valleys do, is 13.9 mₑ. At the edge's own wavevector, the next band of its spin lies 0.04 eV lower. Among the states within 0.1 eV of the edge, that vertical distance falls to zero. The other spin's edge lies about 0.35 eV lower.", "HSE06 puts the conduction bottom at Γ, so the electrons' masses may differ from these.", "HSE06 puts the valence top at Γ, so the holes' masses may differ from these.", "The gap of these bands, 1.03 eV, is well under HSE06's, 5.00, so their edges may be other states than the real ones, or have other shapes.", "The remaining notes are on the crystal's structure and ground state.", "The magnetic order is undecided, since the lowest states are too close to rank with confidence.", "The gap depends on the order: in r²SCAN and on the same k-points, another state, with opposed spins and no net moment, has a gap that is 0.06 eV wider.", "The ground state's band edges weren't searched for again with spin–orbit coupling, so its gap with that may be too wide."], "on_the_method": {"known_error": "We have no test on magnets or on bands as narrow as its electrons' and holes', whose masses depend strongly on the functional, and whose real carriers often hop as small polarons."}}, "run_times": {"this_property": ["r²SCAN single point with band energies, 7 runs (52 atoms, 72 k-points, spin-polarised): from 89 s (bands at 17 k-points) to 7.1 min (bands at 160 k-points) on 16 vCPUs (Intel Xeon), summing to 27 min.", "BoltzTraP2, band interpolation and Boltzmann transport (52 atoms, 24 bands, 71 irreducible k-points): 5 s on 4 vCPUs (AMD EPYC).", "Together these used 7.2 vCPU-hours."]}}